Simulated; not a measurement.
{"formula": "Y4P2SeS", "space_group": "P2/m", "property": "plasma frequency and Fermi velocity", "method": {"name": "r²SCAN", "program": "The DFT code and BoltzTraP2 26.3.1", "known_error": "In our tests on 28 metals, its plasma frequencies missed the measured ones by 13% in the median and were mostly too high, most of all in the magnets Fe and FeSn, at 1.7 and 2.6 times the measured."}, "notes": ["BoltzTraP2 interpolated the bands from 2232 irreducible k-points. The sums over the Fermi surface are at 300 K, without spin–orbit coupling. The plasma frequency is Drude's, unscreened. All electrons are taken to have one mean free path λ, which isn't calculated. Correlations that make electrons heavier are left out."], "values": {"plasma_frequency_eV": 4.58, "rms_fermi_velocity_1e5_m_per_s": 7.51, "resistivity_times_mean_free_path_1e-16_ohm_m2": 18.4, "lowest_plasma_frequency_eV": 4.09, "highest_plasma_frequency_eV": 4.91, "resistivity_times_mean_free_path_along_best_axis_1e-16_ohm_m2": 16.3, "resistivity_times_mean_free_path_along_worst_axis_1e-16_ohm_m2": 22.3}, "structure": {"cell": {"a": 6.926, "b": 3.994, "c": 6.976, "beta": 109.33}, "sites": [["Y", "2m", 0.2599, 0, 0.7667], ["Y", "2n", 0.2494, 0.5, 0.2366], ["P", "1a", 0, 0, 0], ["P", "1e", 0.5, 0.5, 0], ["Se", "1f", 0, 0.5, 0.5], ["S", "1g", 0.5, 0, 0.5]], "relaxed_in": "r²SCAN", "starting_structure": "a calculated one from the Alexandria database"}, "ground_state": {"method": "r²SCAN", "program": "dft", "energy_above_hull_meV_per_atom": 6, "magnetic_order": "none"}, "notes_on_the_results": {"notes": ["The plasma frequency is 4.91 eV along a, 4.70 along b and 4.09 normal to the ab plane, with a root mean square of 4.58. On their own k-mesh, these sums have 0.32 states per eV and atom at the Fermi level.", "The resistivity times λ is 16.3 × 10⁻¹⁶ Ω m² along a, 17.7 along b and 22.3 normal to the ab plane, with a harmonic mean of 18.4."]}, "run_times": {"this_property": ["r²SCAN single point with band energies, 7 runs (8 atoms, 250 k-points): from 9 s (bands at 113 k-points) to 38 s (bands at 2,232 k-points) on 16 vCPUs (AMD EPYC), summing to 1.9 min.", "BoltzTraP2, band interpolation and Boltzmann transport, 4 runs (8 atoms, 4 bands): from 5 s (113 irreducible k-points) to 24 s (2,232 irreducible k-points) on 4 vCPUs (AMD EPYC), summing to 40 s.", "Together these used 33 vCPU-minutes."]}}